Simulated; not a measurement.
{"formula": "C18H20Cu2I2N2O4S2", "space_group": "P-1", "property": "surface energy and band edges", "of": {"face": "(1 0 -1)", "termination": "OH (out of O2H), with O (out of O2H) at 0.36 Å and H at 0.63 Å beneath it as cut"}, "method": {"name": "r²SCAN+rVV10 on a slab, with HSE06 for the band edges that are marked so", "program": "dft", "known_error": "In our tests on ten faces, ionisation energies were on average 0.4 eV off in HSE06 and 0.8 in r²SCAN, and up to 1.1 and 1.7 too low (MgO), and seven faces' affinities 0.3 and 0.4 eV off on average, and up to 0.9 and 1.2; the surface energy is untested."}, "notes": ["Layers, chains or molecules can stay where the learned potential left them, with forces under the limit, so the outer atoms' moves are unsure.", "The cut isn't flat, but goes round some atoms.", "The cut breaks 1.6 Cu–I (2.68 Å) bonds per nm², for the two new faces together.", "The slab is bare and stoichiometric. A learned potential (PET-OMat) chose its cut and starting positions, from which r²SCAN+rVV10 relaxed it, with its middle held. A reconstruction may have been missed.", "The values leave out spin–orbit coupling.", "The remaining notes are on the crystal's structure and ground state.", "r²SCAN binds monovalent Cu in halides too weakly against divalent Cu and the metal, by 0.3 to 0.5 eV for each Cu atom in our tests against measurement. So it makes the real CuCl, CuBr and CuI unstable, and halides with less Cu too stable.", "r²SCAN+rVV10 puts Cu's and Ag's filled d levels too high, so such a compound's gap is typically 0.6 to 1.1 eV too narrow, and can close."], "structure": {"cell": {"a": 4.367, "b": 10.336, "c": 12.104, "alpha": 98.96, "beta": 92.94, "gamma": 95.49}, "sites": [["N", "2i", 0.0516, 0.3245, 0.0971], ["H", "2i", 0.1586, 0.5042, 0.8637], ["H", "2i", 0.0889, 0.4622, 0.317], ["H", "2i", 0.103, 0.7005, 0.2973], ["H", "2i", 0.1449, 0.7227, 0.5289], ["H", "2i", 0.2064, 0.5128, 0.0796], ["H", "2i", 0.2583, 0.5582, 0.5109], ["H", "2i", 0.3972, 0.0413, 0.8607], ["H", "2i", 0.4325, 0.6878, 0.2197], ["H", "2i", 0.4475, 0.4528, 0.2572], ["H", "2i", 0.4872, 0.6899, 0.5991], ["Cu", "2i", 0.3467, 0.0788, 0.5636], ["C", "2i", 0.092, 0.8989, 0.9279], ["C", "2i", 0.0738, 0.4648, 0.1387], ["C", "2i", 0.127, 0.124, 0.9956], ["C", "2i", 0.1458, 0.7695, 0.8636], ["C", "2i", 0.2268, 0.0239, 0.9204], ["C", "2i", 0.2234, 0.2677, 0.0127], ["C", "2i", 0.2351, 0.5005, 0.2561], ["C", "2i", 0.3089, 0.649, 0.2858], ["C", "2i", 0.3377, 0.663, 0.5225], ["O", "2i", 0.328, 0.7455, 0.7929], ["O", "2i", 0.4151, 0.3266, 0.9644], ["S", "2i", 0.4304, 0.3009, 0.5903], ["I", "2i", 0.1669, 0.0104, 0.3474]], "relaxed_in": "r²SCAN+rVV10", "starting_structure": "a measured one from the Crystallography Open Database", "slab": {"atoms": 250, "thickness_A": 20.8, "surface_cell": {"a": 10.34, "b": 12.66, "gamma": 100.5}}}, "values": {"surface_energy_J_per_m2": 0.16, "ionisation_energy_eV": 4.97, "electron_affinity_eV": 4.68, "ionisation_energy_hse06_eV": 5.64, "electron_affinity_hse06_eV": 4.39, "gap_at_face_eV": 0.29, "tensile_surface_stress_averaged_over_directions_N_per_m": -0.1, "outer_atoms_move_out_from_slab_middle_A": {"O": 0.16, "H": 0.21}}, "ground_state": {"method": "r²SCAN+rVV10", "program": "dft", "energy_above_hull_meV_per_atom": 185, "magnetic_order": "none"}, "run_times": {"this_property": ["The learned potential PET-OMat, first guess at the structure, which DFT may not use (50 atoms): 25 s on 4 vCPUs (AMD EPYC).", "The learned potential PET-OMat, screening and relaxations of candidate slabs, 5 runs: from 12 s (at most 128 atoms) to 32 min (at most 200 atoms, 8 faces) on 16 vCPUs, summing to 66 min.", "r²SCAN+rVV10 relaxation in a fixed cell, 6 runs (6 k-points, cell with vacuum): from 75 s (150 atoms, 7 steps) to 4.5 min (250 atoms, 9 steps) on 16 vCPUs, summing to 15 min.", "r²SCAN+rVV10 single point, 12 runs: from 19 s (50 atoms, 98 k-points) to 2.2 min (250 atoms, 9 k-points, cell with vacuum) on 16 vCPUs, summing to 11 min.", "r²SCAN+rVV10 single point with band energies, 5 runs: from 10 s (50 atoms, 48 k-points, bands at 1 k-point) to 3.2 min (250 atoms, 9 k-points, bands at 14 k-points, cell with vacuum) on 16 vCPUs (AMD EPYC), summing to 9.0 min.", "HSE06 single point with band energies (50 atoms, 24 k-points, bands at 1 k-point): 27 s on 32 vCPUs (AMD EPYC).", "HSE06 single point, 3 runs (4 k-points, cell with vacuum): from 2.3 min (100 atoms) to 5.2 min (150 atoms) on 16 vCPUs (AMD EPYC), summing to 12 min.", "Together these used 31 vCPU-hours.", "These runs were for 3 cuts of its faces together."]}}